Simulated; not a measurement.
{"material": "amorphous In₅₅Ga₃₇W₈ oxide", "family": "amorphous oxide semiconductors", "design": {"base": "In", "second": "W", "second_percent": 8, "third": "Ga", "third_percent": 37, "fourth": null, "fourth_percent": 0}, "nominal_atomic_percent": {"Ga": 14.12, "In": 20.99, "O": 61.83, "W": 3.05}, "method": "The learned potential PET-MAD-S 1.6 cooled 6 melts of about 99 atoms (starting temperature 3200 to 3700 K) at 70 to 81 K/ps, with its pressure corrected to DFT's, to 45% of their starting temperature, and then to 300 K in a few ps. r²SCAN+rVV10 then relaxed each glass's atoms and volume at 0 K. Springs kept the hot anions from pairing. So fast a quench leaves more disorder than a real glass has, and the composition may really crystallise or unmix. VASP then calculated the cells in r²SCAN+rVV10 at one k-point, without spin. A cell counts as relaxed if no force is over 0.15 eV/Å. A learned potential proposes how the ions follow a strain or a field, and directions in which it slides are pinned. That can leave one cell's modulus a fifth too high. The moduli are Voigt's averages, an upper bound. Neighbours are counted within 1.32 times the cation's usual distance to its three nearest anions, and their means are over the cations. The mean bond length averages each kind of bond's median. The formation energy is from the elements' crystals and molecules, whose runs had their own cutoff and k-meshes, with no correction. The electrons' responses are plain r²SCAN's. ε∞ is from our DFT code, by perturbation theory on a 3×3×3 mesh, with the cells as VASP had relaxed them. The ions' part of κ is VASP's, with Born charges from a finite field at one k-point. The spectrum is VASP's, of independent electrons on a 3×3×3 mesh, with the empty bands raised by HSE06's shift. Tauc's line is fitted where α is 30,000 to 200,000 per cm, and no gap is given where it ends well below the cells' lowest transitions. The index is at 633 nm, from our DFT code's ε∞, with that spectrum's dispersion.", "check_against_measurements": {"summary": "Against measurements on dense films and bulk glasses of oxides and oxynitrides, this method's mean error, and its root-mean-square error in a change, were: density 1% low and 5% (45 cases); Young's modulus 18% low and 21% (29 cases); index 1% high and 3% (34 cases); dielectric constant κ 3% low and 37% (76 cases); Tauc gap 13% low and 23% (31 cases, and 1 with no value). Over amorphous materials of all sorts, they were 1% high and 2% for 50 bond lengths, and 1% high and 13% for 53 coordination numbers. No formation energy or thermal conductivity was compared. Those cases had ε∞ from VASP's finite field at one k-point, so the index and κ with our DFT code's ε∞ haven't been compared with measurements.", "properties": {"density": {"bar": "met", "least_change_taken_as_resolved": "12%"}, "Young's modulus": {"bar": "missed, with an error in a change of 21% (23% among films), against a bar of 11% and 64% for predicting no change", "least_change_taken_as_resolved": "26%"}, "refractive index": {"bar": "missed, with an error in a change of 4.1% among films, against a bar of 3.5% and 19% for predicting no change", "least_change_taken_as_resolved": "7%"}, "dielectric constant κ": {"bar": "missed, with an error in a change of 37% (45% among films), against a bar of 15% and 90% for predicting no change", "least_change_taken_as_resolved": "57%"}, "mean bond length": {"bar": "missed, with an error in a change of 2.7% among films, against a bar of 2% and 22% for predicting no change", "least_change_taken_as_resolved": "4%"}, "mean coordination number": {"bar": "missed, with an error in a change of 13% (15% among films), against a bar of 10% and 69% for predicting no change", "least_change_taken_as_resolved": "17%"}}}, "density_g_per_cm3": {"mean": 6.459, "standard_error": 0.058, "cells": 6}, "youngs_modulus_gpa": {"mean": 109.826, "standard_error": 2.913, "cells": 6}, "refractive_index": {"mean": 2.09, "standard_error": 0.014, "cells": 4}, "static_dielectric_constant": {"mean": 14.803, "standard_error": 0.566, "cells": 4}, "tauc_gap_ev": {"mean": 3.048, "standard_error": 0.055, "cells": 4}, "mean_coordination": {"mean": 5.279, "standard_error": 0.029, "cells": 6}, "mean_bond_length_angstrom": {"mean": 2.052, "standard_error": 0.003, "cells": 6}, "formation_energy_ev_per_atom": {"mean": -1.918, "standard_error": 0.005, "cells": 6}, "reuss_lower_bound_on_youngs_modulus_gpa": 94.016, "neighbours": {"Ga": {"O": {"number": 4.69, "median_distance_angstrom": 1.902}}, "In": {"O": {"number": 5.669, "median_distance_angstrom": 2.162}}, "O": {"Ga": {"number": 1.077, "median_distance_angstrom": 1.902}, "In": {"number": 1.921, "median_distance_angstrom": 2.162}, "W": {"number": 0.262, "median_distance_angstrom": 1.864}}, "W": {"O": {"number": 5.333, "median_distance_angstrom": 1.864}}}, "spectrum": {"note": "Near and below the gap it includes the defect states that so fast a quench leaves.", "photon_energy_ev": [2.0, 2.5, 3.0, 3.5, 4.0, 4.5, 5.0, 5.5, 6.0], "epsilon_2": [0.0, 0.0, 0.026, 0.204, 0.697, 1.211, 1.88, 2.407, 2.66]}, "notes_on_the_results": {"remarks": ["HSE06's highest filled and lowest empty levels at Γ, which may be a defect's, lie 3.09, 2.78, 3.06, 2.90 eV apart in the cells. It puts the six levels on each side of the gap 1.10 eV further apart, on average, than r²SCAN does.", "Tauc's line is fitted to the cells' mean r²SCAN spectrum of independent electrons, raised by that much, where α is 30,000 to 200,000 cm⁻¹. α first reaches 10,000 cm⁻¹ at 3.40 eV and 100,000 cm⁻¹ at 4.40 eV.", "The cells' own indices are 2.091, 2.068, 2.070, 2.129, and those cells' mean density is 6.446 g/cm³."]}, "run_times": ["r²SCAN response to a field in our DFT code, 4 runs (97 to 102 atoms): 29 to 36 s each on one H100."]}